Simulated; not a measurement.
{"formula": "KCuCrCl6", "space_group": "C2", "property": "relaxed structure and formation energy", "method": {"name": "r²SCAN+U+rVV10 (U = 3 eV on Cu and 1 eV on Cr)", "program": "dft", "known_error": "On oxides, oxysalts and halides of mono- and divalent Cu in our tests, each left out of the fit of its elements' energies, it missed measured formation enthalpies by 0.02 eV per atom on average. Its competing phases and elements may have used any of our builds. Put on one zero, their energies agreed within 0.13 meV per atom in nine of ten, but about one magnetic run in fifty ended in another state."}, "notes": ["A learned potential took the relaxation's first steps, and DFT finished it. No distortion of lower symmetry was looked for, except any that an order of spins or orbitals brings, so the crystal may be unstable against one.", "The hull is built from a list of measured and predicted phases of these elements, in the same method. Most of those were relaxed by a learned potential and then loosely by DFT, which in a few left the potential's cell as it was.", "The energies of the metals with a U, and of O₂, F₂ and Cl₂, each have a shift that is fitted to measured formation enthalpies.", "A label such as Cl1 counts that element's sites, in the structure's order.", "The formation energy is relative to bcc K, Cu's fitted energy, Cr's fitted energy and Cl₂'s fitted energy.", "Our list of phases has no other structure of this formula, so none was compared.", "Its gap is called direct or indirect in the zone of the magnetic cell, which is twice as large as the crystal's primitive cell and folds its bands.", "In our tests on five chlorides and bromides, the gap in r²SCAN with a U was up to 1.5 eV too narrow.", "r²SCAN+U+rVV10 can choose the wrong magnetic order, or give one to a crystal that really has none.", "With a U, an order of the d orbitals can distort a crystal far more than it really does."], "caution": "Some of these results are doubtful; see the notes after them.", "structure": {"cell": {"a": 6.387, "b": 10.41, "c": 6.828, "beta": 92.82}, "sites": [["K", "2a", 0, 0, 0], ["Cu", "2b", 0, 0.3178, 0.5], ["Cr", "2b", 0, 0.6542, 0.5], ["Cl", "4c", 0.1263, 0.4817, 0.7016], ["Cl", "4c", 0.1626, 0.7979, 0.7169], ["Cl", "4c", 0.1903, 0.1633, 0.6781]], "relaxed_in": "r²SCAN+U+rVV10 (U = 3 eV on Cu and 1 eV on Cr)", "before_relaxation": {"source": "a calculated one from the Alexandria database", "space_group": "P312", "cell": {"a": 6.288, "c": 7.004}, "sites": [["K", "1a", 0, 0, 0], ["Cu", "1d", "1/3", "2/3", 0.5], ["Cr", "1f", "2/3", "1/3", 0.5], ["Cl", "6l", 0.3765, 0.0128, 0.3074]]}}, "values": {"formation_energy_eV_per_atom": -1.366, "energy_above_hull_meV_per_atom": 35, "band_gap_eV": 1.41, "gap_is_direct": false, "least_direct_gap_eV": 1.42, "density_g_per_cm3": 2.69, "volume_Å3_per_atom": 25.19, "magnetic_order": "antiferromagnetic", "kind_of_order_is_decided_in_this_method": false, "net_moment_μB_per_formula_unit": 0.0, "dimensions_of_bonding": 3, "is_polar": true, "nearest_neighbours_Å": {"Cr–Cl": 2.31, "Cu–Cl": 2.31, "K–Cl": 3.07}, "neighbours": {"K": "6 Cl (4 at 3.07 and 2 at 3.08 Å) [KCl₆ octahedron, angles 77 to 113°]", "Cu": "6 Cl (2 at 2.31, 2 at 2.32 and 2 at 2.68 Å) [CuCl₆ octahedron, uneven bonds, angles 80 to 97°]", "Cr": "6 Cl (2 at 2.31, 2 at 2.37 and 2 at 2.38 Å) [CrCl₆ octahedron, angles 82 to 100°]", "Cl1": "1 Cu at 2.31 Å, 1 Cr at 2.38 Å (Cu–Cl–Cr 97°) and 1 K at 3.07 Å", "Cl2": "1 Cr at 2.31 Å, 1 Cu at 2.68 Å (Cr–Cl–Cu 93°) and 1 K at 3.07 Å", "Cl3": "1 Cu at 2.32 Å, 1 Cr at 2.37 Å (Cu–Cl–Cr 101°) and 1 K at 3.08 Å"}, "shortest_distances_of_other_pairs_Å": {"Cu–Cr": 3.5}, "lowest_mixture_of_other_formulas": [{"formula": "K3Cr2Cl9", "space_group": "P6_3/mmc", "share_of_atoms": 0.518, "formation_energy_eV_per_atom": -1.809, "structure_is_by_analogy": true}, {"formula": "CuCl2", "space_group": "C2/m", "share_of_atoms": 0.333, "formation_energy_eV_per_atom": -0.754, "structure_is_from": "the Materials Project"}, {"formula": "CrCl3", "space_group": "R-3", "share_of_atoms": 0.148, "formation_energy_eV_per_atom": -1.428, "structure_is_from": "the Materials Project"}], "energy_above_that_mixture_meV_per_atom": 35}, "notes_on_the_results": {"notes": ["The crystal's relaxation began in space group P312 with 9 atoms in the primitive cell, and didn't keep that symmetry.", "Through its 6 Cl, Cu shares edges with 3 Cr. Through its 6 Cl, Cr shares edges with 3 Cu. That count leaves out K.", "The magnetic order is undecided, since the lowest states are too close to rank with confidence.", "Occupations of the d shells' natural orbitals, out of 1 for each spin, with U = 1 eV on Cr and 3 eV on Cu: Cu, majority 1.00 × 3, 0.99 × 2 and minority 1.00 × 3, 0.99, 0.43; Cr, majority 0.98 × 3, 0.38, 0.36 and minority 0.26, 0.25, 0.09, 0.08 × 2.", "The electrons with a U may settle in several states, and this is the lowest that a search found in this cell. The orbitals with a U have less symmetry than the starting structure, and the atoms were free to follow."]}, "run_times": {"relaxation_and_ground_state": ["The learned potential PET-OMat, first guess at the structure, which DFT may not use (9 atoms): 8 s on 4 vCPUs (Intel Xeon).", "r²SCAN+U+rVV10 single point (9 atoms, 4×4×4 k-mesh, spin-polarised): 80 s on 4 vCPUs (Intel Xeon).", "r²SCAN+U+rVV10 search for the lowest filling of the orbitals, 3 runs (spin-polarised, light settings): from 34 s (18 atoms, 9 k-points) to 3.3 min (9 atoms, 12 k-points) on 4 vCPUs (Intel Xeon), summing to 5.6 min.", "r²SCAN+U+rVV10 single point, 15 runs: from 11 s (9 atoms, 45 k-points, light settings) to 65 s (9 atoms, 4×4×4 k-mesh, spin-polarised) on 4 vCPUs (Intel Xeon), summing to 8.6 min.", "r²SCAN+U+rVV10 single point, 15 runs (spin-polarised): from 6 s (18 atoms, 24 k-points, light settings) to 50 s (18 atoms, 96 k-points) on 16 vCPUs, summing to 4.5 min.", "r²SCAN+U+rVV10 relaxation, 5 runs (spin-polarised): from 21 s (9 atoms, 45 k-points, 7 steps) to 43 s (9 atoms, 80 k-points, 6 steps) on 16 vCPUs (Intel Xeon), summing to 2.6 min.", "r²SCAN+U+rVV10 single point with band energies, 2 runs (18 atoms, 96 k-points, spin-polarised): 72 s (bands at 76 k-points) and 78 s (bands at 53 k-points) on 16 vCPUs (Intel Xeon).", "Together these used 3.6 vCPU-hours."]}}